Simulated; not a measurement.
{"formula": "YCu11Al", "space_group": "C2/m", "property": "plasma frequency and Fermi velocity", "method": {"name": "r²SCAN", "program": "The DFT code and BoltzTraP2 26.3.1", "known_error": "In our tests on 28 metals, its plasma frequencies missed the measured ones by 13% in the median and were mostly too high, most of all in the magnets Fe and FeSn, at 1.7 and 2.6 times the measured."}, "notes": ["BoltzTraP2 interpolated the bands from 7572 irreducible k-points. The sums over the Fermi surface are at 300 K, without spin–orbit coupling. The plasma frequency is Drude's, unscreened. All electrons are taken to have one mean free path λ, which isn't calculated. Correlations that make electrons heavier are left out."], "structure": {"cell": {"a": 4.792, "b": 11.793, "c": 6.49, "beta": 111.46}, "sites": [["Y", "2a", 0, 0, 0], ["Cu", "2c", 0, 0, 0.5], ["Cu", "4e", 0.25, 0.25, 0], ["Cu", "8j", 0.1097, 0.3879, 0.2218], ["Cu", "8j", 0.1722, 0.1793, 0.3526], ["Al", "2d", 0, 0.5, 0.5]], "relaxed_in": "r²SCAN", "starting_structure": "a calculated one from the Alexandria database"}, "values": {"plasma_frequency_eV": 5.13, "rms_fermi_velocity_1e5_m_per_s": 6.15, "resistivity_times_mean_free_path_1e-16_ohm_m2": 12.3, "lowest_plasma_frequency_eV": 4.4, "highest_plasma_frequency_eV": 5.48, "resistivity_times_mean_free_path_along_best_axis_1e-16_ohm_m2": 11.0, "resistivity_times_mean_free_path_along_worst_axis_1e-16_ohm_m2": 15.6}, "ground_state": {"method": "r²SCAN", "program": "dft", "energy_above_hull_meV_per_atom": 20, "magnetic_order": "none"}, "notes_on_the_results": {"notes": ["The plasma frequency is 5.48 eV along b, 5.43 at 6° from c and 4.40 at 6° from the normal to the bc plane, with a root mean square of 5.13. On their own k-mesh, these sums have 0.35 states per eV and atom at the Fermi level.", "The resistivity times λ is 11.0 × 10⁻¹⁶ Ω m² along b, 11.3 at 10° from c and 15.6 at 10° from the normal to the bc plane, with a harmonic mean of 12.3."]}, "run_times": {"this_property": ["r²SCAN single point with band energies, 24 runs (13 atoms, 324 k-points): from 20 s (bands at 138 k-points) to 73 s (bands at 631 k-points) on 16 vCPUs (AMD EPYC), summing to 16 min.", "BoltzTraP2, band interpolation and Boltzmann transport, 4 runs (13 atoms, 6 bands): from 6 s (138 irreducible k-points) to 36 s (2,682 irreducible k-points) on 4 vCPUs (Intel Xeon), summing to 60 s.", "BoltzTraP2, band interpolation and Boltzmann transport (13 atoms, 6 bands, 7,572 irreducible k-points): 2.6 min on 32 vCPUs (AMD EPYC).", "Together these used 5.7 vCPU-hours."]}}